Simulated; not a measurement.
{"material": "amorphous Al₀.₅Zr₀.₅O₁.₅N₀.₁₇ on GaN", "family": "amorphous insulators on GaN and silicon carbide", "design": {"channel": "GaN", "host": "Zr", "guest": "Al", "share": 0.5, "nitrogen": 0.1}, "what": "one periodic stack of amorphous Al₀.₅Zr₀.₅O₁.₅N₀.₁₇ and GaN(0001), with two interfaces", "formula": "Al22Ga120Zr22H18N128O74", "method": "Quenched from the melt with the learned potential PET-MAD, and partly relaxed in r²SCAN with the channel's inner planes held. The barriers use this stack's line-up, HSE06 edges for the channel, and dielectric-dependent PBE0 edges for the vibrating glass. The channel is two mirrored halves, whose backs are capped with hydrogen and face each other across a gap.", "check_against_measurements": {"summary": "Barriers for holes were compared with 18 photoemission values from three groups, mostly of simple oxides on GaN. A change of insulator within one group's values was 0.63 eV off, against 1.03 eV for predicting no change, but among the metal oxides alone it was hardly better than predicting no change. Barriers for electrons failed the same check (1.6 eV off, no better than no change), and oxynitrides, the interface's own dipole and the other properties are unchecked.", "properties": {"barrier for holes": {"bar": "missed, with an error in a change of 0.63 eV, where 0.5 was allowed and predicting no change gives 1.03", "least_change_taken_as_resolved": "0.65 eV"}}, "failed": {"barrier for electrons": "an error in a change of 1.63 eV, against a bar of 0.50 and 1.60 for predicting no change"}}, "known_limit": "Against 12 measured cases on GaN and SiC, ten of this method's conduction edges were within about 0.8 eV, as often high as low. MgO's was about 3 eV too low, and that of an oxide of Al and Ti 1.5 eV too high. So a change in the barrier for electrons between insulators was no better than predicting none.", "caveats": ["By our own rule, a cell is partly crystallised if its cations' strongest Bragg peak is over half a perfect crystal's. Glassy ones have 0.15 to 0.4 of it, and some lie between.", "The hybrid's gaps of these glasses can miss those of real films by about 2 eV either way. Silica's is 9.9 eV against a measured 8.9 (Afanas'ev and Stesmans, 2000), and MgO's barriers on GaN are 2.3 eV for holes and 0.1 for electrons, against a measured 1.2 and 2.8 (Supardan and colleagues, 2019)."], "against_photoemission": "This very pair wasn't compared. In the check's Al₂O₃ on GaN, the insulator's conduction edge over the channel's valence edge is 0.13 eV above the median of 3 series of measurements (whose values span 0.8 eV), and the barrier for holes is within 0.1 eV of the median of 2 series of measurements (whose values span 0.8 eV). In the check's Al₀.₆₄Ti₀.₃₆O₁.₆₈ on GaN, the insulator's conduction edge over the channel's valence edge is 1.55 eV above one group's measured value, and the barrier for holes is 0.66 eV above one group's measured value. In the check's ZrO₂ on GaN, the insulator's conduction edge over the channel's valence edge is 0.32 eV below one group's measured value, and the barrier for holes is 0.75 eV above one group's measured value. Nitrogen moves the valence edge, and this design may miss by another amount.", "quench_ps": 13.8, "partly_crystallised": false, "strongest_bragg_peak_of_the_cations": 0.252, "barriers_ev": {"electrons": 1.637, "holes": 0.572}, "r2scan_gap_at_one_k_point_ev": 1.912, "largest_force_left_ev_angstrom": 0.085, "structure_from_learned_potential": {"lattice_angstrom": [[9.567, 5.524, 0.0], [-9.567, 5.524, 0.0], [0.0, 0.0, 45.974]], "sites_fractional": [["Ga", 0.9938, 0.5011, 0.6093], ["Ga", 0.1729, 0.839, 0.6107], ["Ga", 0.0007, 0.0008, 0.6094], ["Ga", 0.1637, 0.3359, 0.6098], ["Ga", 0.3277, 0.664, 0.6101], ["Ga", 0.3371, 0.1694, 0.6102], ["Ga", 0.4997, 0.5051, 0.6092], ["Ga", 0.6598, 0.8315, 0.6114], ["Ga", 0.5038, 0.0057, 0.6092], ["Ga", 0.6686, 0.3405, 0.6091], ["Ga", 0.8366, 0.6722, 0.611], ["Ga", 0.8316, 0.1651, 0.61], ["N", 0.1634, 0.6674, 0.5967], ["N", 0.3376, 0.0049, 0.5955], ["N", 0.1683, 0.17, 0.5972], ["N", 0.3306, 0.4995, 0.5957], ["N", 0.4947, 0.8326, 0.5965], ["N", 0.5003, 0.3381, 0.5959], ["N", 0.6695, 0.6714, 0.5971], ["N", 0.83, 0.9964, 0.5965], ["N", 0.6703, 0.1733, 0.5962], ["N", 0.8338, 0.5068, 0.5954], ["N", 0.0032, 0.8364, 0.5965], ["N", 0.996, 0.3341, 0.5961], ["Ga", 0.1664, 0.667, 0.554], ["Ga", 0.3339, 0.0006, 0.5535], ["Ga", 0.1673, 0.1672, 0.554], ["Ga", 0.3329, 0.4998, 0.5535], ["Ga", 0.4992, 0.833, 0.5539], ["Ga", 0.4999, 0.3338, 0.5536], ["Ga", 0.6678, 0.6678, 0.5541], ["Ga", 0.8326, 0.999, 0.5539], ["Ga", 0.6674, 0.1678, 0.5536], ["Ga", 0.8336, 0.5011, 0.5534], ["Ga", 0.0004, 0.8334, 0.5539], ["Ga", 0.9993, 0.3334, 0.5536], ["N", 0.0, 0.5, 0.5399], ["N", 0.1667, 0.8333, 0.5399], ["N", 0.0, 0.0, 0.5399], ["N", 0.1667, 0.3333, 0.5399], ["N", 0.3333, 0.6667, 0.5399], ["N", 0.3333, 0.1667, 0.5399], ["N", 0.5, 0.5, 0.5399], ["N", 0.6667, 0.8333, 0.5399], ["N", 0.5, 0.0, 0.5399], ["N", 0.6667, 0.3333, 0.5399], ["N", 0.8333, 0.6667, 0.5399], ["N", 0.8333, 0.1667, 0.5399], ["Ga", 0.0, 0.5, 0.4973], ["Ga", 0.1667, 0.8333, 0.4973], ["Ga", 0.0, 0.0, 0.4973], ["Ga", 0.1667, 0.3333, 0.4973], ["Ga", 0.3333, 0.6667, 0.4973], ["Ga", 0.3333, 0.1667, 0.4973], ["Ga", 0.5, 0.5, 0.4973], ["Ga", 0.6667, 0.8333, 0.4973], ["Ga", 0.5, 0.0, 0.4973], ["Ga", 0.6667, 0.3333, 0.4973], ["Ga", 0.8333, 0.6667, 0.4973], ["Ga", 0.8333, 0.1667, 0.4973], ["N", 0.1667, 0.6667, 0.4834], ["N", 0.3333, 1.0, 0.4834], ["N", 0.1667, 0.1667, 0.4834], ["N", 0.3333, 0.5, 0.4834], ["N", 0.5, 0.8333, 0.4834], ["N", 0.5, 0.3333, 0.4834], ["N", 0.6667, 0.6667, 0.4834], ["N", 0.8333, 1.0, 0.4834], ["N", 0.6667, 0.1667, 0.4834], ["N", 0.8333, 0.5, 0.4834], ["N", 0.0, 0.8333, 0.4834], ["N", 1.0, 0.3333, 0.4834], ["Ga", 0.1667, 0.6667, 0.4408], ["Ga", 0.3333, 1.0, 0.4408], ["Ga", 0.1667, 0.1667, 0.4408], ["Ga", 0.3333, 0.5, 0.4408], ["Ga", 0.5, 0.8333, 0.4408], ["Ga", 0.5, 0.3333, 0.4408], ["Ga", 0.6667, 0.6667, 0.4408], ["Ga", 0.8333, 1.0, 0.4408], ["Ga", 0.6667, 0.1667, 0.4408], ["Ga", 0.8333, 0.5, 0.4408], ["Ga", 0.0, 0.8333, 0.4408], ["Ga", 1.0, 0.3333, 0.4408], ["N", 0.0, 0.5, 0.4269], ["N", 0.1667, 0.8333, 0.4269], ["N", 0.0, 0.0, 0.4269], ["N", 0.1667, 0.3333, 0.4269], ["N", 0.3333, 0.6667, 0.4269], ["N", 0.3333, 0.1667, 0.4269], ["N", 0.5, 0.5, 0.4269], ["N", 0.6667, 0.8333, 0.4269], ["N", 0.5, 0.0, 0.4269], ["N", 0.6667, 0.3333, 0.4269], ["N", 0.8333, 0.6667, 0.4269], ["N", 0.8333, 0.1667, 0.4269], ["Ga", 0.0, 0.5, 0.3843], ["Ga", 0.1667, 0.8333, 0.3843], ["Ga", 0.0, 0.0, 0.3843], ["Ga", 0.1667, 0.3333, 0.3843], ["Ga", 0.3333, 0.6667, 0.3843], ["Ga", 0.3333, 0.1667, 0.3843], ["Ga", 0.5, 0.5, 0.3843], ["Ga", 0.6667, 0.8333, 0.3843], ["Ga", 0.5, 0.0, 0.3843], ["Ga", 0.6667, 0.3333, 0.3843], ["Ga", 0.8333, 0.6667, 0.3843], ["Ga", 0.8333, 0.1667, 0.3843], ["N", 0.1667, 0.6667, 0.3704], ["N", 0.3333, 1.0, 0.3704], ["N", 0.1667, 0.1667, 0.3704], ["N", 0.3333, 0.5, 0.3704], ["N", 0.5, 0.8333, 0.3704], ["N", 0.5, 0.3333, 0.3704], ["N", 0.6667, 0.6667, 0.3704], ["N", 0.8333, 1.0, 0.3704], ["N", 0.6667, 0.1667, 0.3704], ["N", 0.8333, 0.5, 0.3704], ["N", 0.0, 0.8333, 0.3704], ["N", 1.0, 0.3333, 0.3704], ["H", 0.3333, 1.0, 0.3482], ["H", 0.1667, 0.1667, 0.3482], ["H", 0.3333, 0.5, 0.3482], ["H", 0.5, 0.8333, 0.3482], ["H", 0.6667, 0.6667, 0.3482], ["H", 0.6667, 0.1667, 0.3482], ["H", 0.8333, 0.5, 0.3482], ["H", 0.0, 0.8333, 0.3482], ["H", 1.0, 0.3333, 0.3482], ["Ga", 0.0049, 0.5061, 0.0012], ["Ga", 0.1727, 0.8398, 0.0004], ["Ga", 0.0008, 0.004, 0.9971], ["Ga", 0.169, 0.3355, 0.999], ["Ga", 0.3423, 0.6742, 0.9998], ["Ga", 0.3328, 0.1721, 0.9997], ["Ga", 0.5032, 0.5022, 0.0007], ["Ga", 0.6732, 0.8372, 0.0001], ["Ga", 0.5079, 0.0033, 0.0009], ["Ga", 0.6689, 0.3333, 0.9992], ["Ga", 0.8365, 0.667, 0.0012], ["Ga", 0.8388, 0.1748, 0.0005], ["N", 0.1746, 0.6735, 0.0138], ["N", 0.3393, 0.0061, 0.0132], ["N", 0.1648, 0.1663, 0.0136], ["N", 0.337, 0.504, 0.0137], ["N", 0.5073, 0.8376, 0.0145], ["N", 0.5006, 0.3342, 0.014], ["N", 0.671, 0.6697, 0.014], ["N", 0.8383, 0.0058, 0.0133], ["N", 0.6696, 0.1698, 0.0144], ["N", 0.8358, 0.5009, 0.0147], ["N", 0.0024, 0.8381, 0.0128], ["N", 0.0071, 0.3409, 0.0146], ["Ga", 0.168, 0.6675, 0.0564], ["Ga", 0.3343, 0.0011, 0.0562], ["Ga", 0.166, 0.1664, 0.056], ["Ga", 0.3335, 0.5002, 0.0562], ["Ga", 0.501, 0.8337, 0.0567], ["Ga", 0.5001, 0.3332, 0.0563], ["Ga", 0.667, 0.667, 0.0566], ["Ga", 0.8347, 0.0011, 0.056], ["Ga", 0.6672, 0.1674, 0.0565], ["Ga", 0.8334, 0.4996, 0.0567], ["Ga", 0.0004, 0.8347, 0.056], ["Ga", 0.0014, 0.3344, 0.0565], ["N", 0.0, 0.5, 0.0704], ["N", 0.1667, 0.8333, 0.0704], ["N", 0.0, 0.0, 0.0704], ["N", 0.1667, 0.3333, 0.0704], ["N", 0.3333, 0.6667, 0.0704], ["N", 0.3333, 0.1667, 0.0704], ["N", 0.5, 0.5, 0.0704], ["N", 0.6667, 0.8333, 0.0704], ["N", 0.5, 0.0, 0.0704], ["N", 0.6667, 0.3333, 0.0704], ["N", 0.8333, 0.6667, 0.0704], ["N", 0.8333, 0.1667, 0.0704], ["Ga", 0.0, 0.5, 0.113], ["Ga", 0.1667, 0.8333, 0.113], ["Ga", 0.0, 0.0, 0.113], ["Ga", 0.1667, 0.3333, 0.113], ["Ga", 0.3333, 0.6667, 0.113], ["Ga", 0.3333, 0.1667, 0.113], ["Ga", 0.5, 0.5, 0.113], ["Ga", 0.6667, 0.8333, 0.113], ["Ga", 0.5, 0.0, 0.113], ["Ga", 0.6667, 0.3333, 0.113], ["Ga", 0.8333, 0.6667, 0.113], ["Ga", 0.8333, 0.1667, 0.113], ["N", 0.1667, 0.6667, 0.1269], ["N", 0.3333, 1.0, 0.1269], ["N", 0.1667, 0.1667, 0.1269], ["N", 0.3333, 0.5, 0.1269], ["N", 0.5, 0.8333, 0.1269], ["N", 0.5, 0.3333, 0.1269], ["N", 0.6667, 0.6667, 0.1269], ["N", 0.8333, 1.0, 0.1269], ["N", 0.6667, 0.1667, 0.1269], ["N", 0.8333, 0.5, 0.1269], ["N", 0.0, 0.8333, 0.1269], ["N", 1.0, 0.3333, 0.1269], ["Ga", 0.1667, 0.6667, 0.1695], ["Ga", 0.3333, 1.0, 0.1695], ["Ga", 0.1667, 0.1667, 0.1695], ["Ga", 0.3333, 0.5, 0.1695], ["Ga", 0.5, 0.8333, 0.1695], ["Ga", 0.5, 0.3333, 0.1695], ["Ga", 0.6667, 0.6667, 0.1695], ["Ga", 0.8333, 1.0, 0.1695], ["Ga", 0.6667, 0.1667, 0.1695], ["Ga", 0.8333, 0.5, 0.1695], ["Ga", 0.0, 0.8333, 0.1695], ["Ga", 1.0, 0.3333, 0.1695], ["N", 0.0, 0.5, 0.1834], ["N", 0.1667, 0.8333, 0.1834], ["N", 0.0, 0.0, 0.1834], ["N", 0.1667, 0.3333, 0.1834], ["N", 0.3333, 0.6667, 0.1834], ["N", 0.3333, 0.1667, 0.1834], ["N", 0.5, 0.5, 0.1834], ["N", 0.6667, 0.8333, 0.1834], ["N", 0.5, 0.0, 0.1834], ["N", 0.6667, 0.3333, 0.1834], ["N", 0.8333, 0.6667, 0.1834], ["N", 0.8333, 0.1667, 0.1834], ["Ga", 0.0, 0.5, 0.226], ["Ga", 0.1667, 0.8333, 0.226], ["Ga", 0.0, 0.0, 0.226], ["Ga", 0.1667, 0.3333, 0.226], ["Ga", 0.3333, 0.6667, 0.226], ["Ga", 0.3333, 0.1667, 0.226], ["Ga", 0.5, 0.5, 0.226], ["Ga", 0.6667, 0.8333, 0.226], ["Ga", 0.5, 0.0, 0.226], ["Ga", 0.6667, 0.3333, 0.226], ["Ga", 0.8333, 0.6667, 0.226], ["Ga", 0.8333, 0.1667, 0.226], ["N", 0.1667, 0.6667, 0.2399], ["N", 0.3333, 1.0, 0.2399], ["N", 0.1667, 0.1667, 0.2399], ["N", 0.3333, 0.5, 0.2399], ["N", 0.5, 0.8333, 0.2399], ["N", 0.5, 0.3333, 0.2399], ["N", 0.6667, 0.6667, 0.2399], ["N", 0.8333, 1.0, 0.2399], ["N", 0.6667, 0.1667, 0.2399], ["N", 0.8333, 0.5, 0.2399], ["N", 0.0, 0.8333, 0.2399], ["N", 1.0, 0.3333, 0.2399], ["H", 0.3333, 1.0, 0.2621], ["H", 0.1667, 0.1667, 0.2621], ["H", 0.3333, 0.5, 0.2621], ["H", 0.5, 0.8333, 0.2621], ["H", 0.6667, 0.6667, 0.2621], ["H", 0.6667, 0.1667, 0.2621], ["H", 0.8333, 0.5, 0.2621], ["H", 0.0, 0.8333, 0.2621], ["H", 1.0, 0.3333, 0.2621], ["O", 0.1149, 0.3266, 0.6499], ["O", 0.7706, 0.6491, 0.7583], ["O", 0.7238, 0.4032, 0.7731], ["O", 0.787, 0.5604, 0.8144], ["O", 0.6515, 0.482, 0.9088], ["Al", 0.1289, 0.4865, 0.6647], ["O", 0.5336, 0.9368, 0.7541], ["O", 0.4998, 0.5207, 0.6493], ["O", 0.166, 0.8408, 0.9597], ["O", 0.8191, 0.7739, 0.9101], ["O", 0.2374, 0.7853, 0.7372], ["Al", 0.9936, 0.1568, 0.6648], ["N", 0.2024, 0.8734, 0.6508], ["O", 0.4912, 0.1621, 0.906], ["Al", 0.4822, 0.0308, 0.7797], ["O", 0.0434, 0.8306, 0.7761], ["Zr", 0.3729, 0.0008, 0.6757], ["Al", 0.328, 0.2733, 0.8269], ["Zr", 0.3601, 0.0243, 0.9382], ["O", 0.3665, 0.181, 0.8525], ["Al", 0.097, 0.6299, 0.7203], ["O", 0.2199, 0.0245, 0.9063], ["O", 0.3725, 0.8638, 0.9111], ["O", 0.3865, 0.6897, 0.96], ["O", 0.018, 0.5447, 0.7539], ["O", 0.6839, 0.3254, 0.8576], ["O", 0.9746, 0.6596, 0.6994], ["O", 0.7217, 0.209, 0.747], ["Al", 0.888, 0.1055, 0.8855], ["Zr", 0.9122, 0.6173, 0.7793], ["O", 0.5238, 0.6728, 0.9133], ["O", 0.8279, 0.1233, 0.65], ["Zr", 0.0506, 0.1838, 0.782], ["Al", 0.6147, 0.0214, 0.8382], ["O", 0.2914, 0.3534, 0.9044], ["O", 0.3192, 0.4183, 0.8386], ["Zr", 0.215, 0.7022, 0.8851], ["O", 0.5766, 0.8596, 0.8267], ["O", 0.5417, 0.0332, 0.6492], ["Al", 0.6531, 0.6425, 0.897], ["O", 0.0114, 0.0125, 0.6505], ["O", 0.8701, 0.6825, 0.6518], ["O", 0.0226, 0.1692, 0.7008], ["Zr", 0.1511, 0.1748, 0.9286], ["Zr", 0.9606, 0.3608, 0.9345], ["O", 0.0497, 0.502, 0.8643], ["O", 0.4297, 0.8524, 0.6925], ["O", 0.9347, 0.8097, 0.8418], ["O", 0.4865, 0.1942, 0.6992], ["Zr", 0.8866, 0.3318, 0.8493], ["Zr", 0.0196, 0.8595, 0.885], ["Al", 0.9679, 0.04, 0.7258], ["Al", 0.6699, 0.4983, 0.9476], ["Al", 0.7527, 0.6819, 0.8317], ["O", 0.1866, 0.5283, 0.914], ["Zr", 0.1279, 0.5076, 0.7865], ["O", 0.3047, 0.1506, 0.9591], ["O", 0.9941, 0.0254, 0.8932], ["O", 0.8635, 0.0563, 0.7545], ["Al", 0.537, 0.2153, 0.8347], ["O", 0.6904, 0.8499, 0.96], ["N", 0.9376, 0.3282, 0.8028], ["Al", 0.6145, 0.4773, 0.7899], ["O", 0.6634, 0.3489, 0.9601], ["O", 0.8207, 0.34, 0.9046], ["O", 0.8518, 0.219, 0.9625], ["Al", 0.8419, 0.5194, 0.6692], ["N", 0.1831, 0.3362, 0.9584], ["O", 0.2066, 0.9655, 0.7049], ["O", 0.1475, 0.5302, 0.7006], ["Al", 0.6546, 0.3209, 0.8965], ["Al", 0.7101, 0.0471, 0.7388], ["Al", 0.8302, 0.9109, 0.9335], ["O", 0.4959, 0.3261, 0.8107], ["O", 0.0142, 0.5392, 0.9607], ["Zr", 0.4586, 0.6567, 0.8293], ["O", 0.6065, 0.6238, 0.8052], ["Zr", 0.2132, 0.9684, 0.7502], ["N", 0.1963, 0.8674, 0.8619], ["O", 0.3267, 0.6224, 0.7952], ["O", 0.5212, 0.5079, 0.96], ["Zr", 0.3413, 0.5067, 0.9376], ["O", 0.3072, 0.9409, 0.7929], ["N", 0.1731, 0.3675, 0.7638], ["O", 0.8389, 0.6482, 0.9599], ["O", 0.6867, 0.3915, 0.648], ["O", 0.379, 0.1825, 0.6498], ["N", 0.7019, 0.46, 0.7015], ["Zr", 0.7776, 0.6686, 0.7165], ["O", 0.4855, 0.0449, 0.8545], ["Zr", 0.5115, 0.3627, 0.6727], ["O", 0.3862, 0.427, 0.6983], ["Zr", 0.4642, 0.6559, 0.6793], ["O", 0.1708, 0.1546, 0.8089], ["Al", 0.3531, 0.0482, 0.8762], ["O", 0.9252, 0.8769, 0.7103], ["O", 0.7108, 0.0112, 0.703], ["Zr", 0.5395, 0.8525, 0.9313], ["Zr", 0.5994, 0.3037, 0.7345], ["O", 0.1122, 0.0829, 0.7503], ["O", 0.5079, 0.4205, 0.7548], ["O", 0.6395, 0.6554, 0.8601], ["O", 0.614, 0.8248, 0.6513], ["Al", 0.6634, 0.9932, 0.6672], ["Al", 0.7667, 0.2711, 0.7842], ["O", 0.978, 0.4913, 0.651], ["Zr", 0.3569, 0.4585, 0.7394], ["O", 0.4085, 0.6518, 0.7281], ["Al", 0.0125, 0.6887, 0.9465], ["O", 0.5033, 0.9893, 0.96], ["O", 0.0062, 0.2321, 0.9124], ["O", 0.0754, 0.6517, 0.8092], ["O", 0.7681, 0.1113, 0.8593], ["O", 0.4257, 0.1167, 0.7538], ["O", 0.9868, 0.0049, 0.9551], ["O", 0.0177, 0.2533, 0.8586], ["N", 0.6186, 0.1405, 0.8064], ["O", 0.2946, 0.6128, 0.6494], ["Al", 0.4065, 0.8098, 0.73], ["O", 0.7422, 0.9801, 0.9115], ["Zr", 0.139, 0.8478, 0.8194], ["Zr", 0.0415, 0.8617, 0.6741], ["Zr", 0.2006, 0.4241, 0.873], ["O", 0.6321, 0.6932, 0.7004], ["O", 0.0352, 0.7087, 0.9088], ["N", 0.3286, 0.6423, 0.863]]}, "structure_after_r2scan": {"lattice_angstrom": [[9.567, 5.524, 0.0], [-9.567, 5.524, 0.0], [0.0, 0.0, 45.974]], "sites_fractional": [["Ga", 0.9928, 0.4987, 0.6097], ["Ga", 0.172, 0.8373, 0.611], ["Ga", 0.9992, 0.9983, 0.6097], ["Ga", 0.1629, 0.3333, 0.6101], ["Ga", 0.3263, 0.6615, 0.6107], ["Ga", 0.3363, 0.1674, 0.6105], ["Ga", 0.4986, 0.5025, 0.6097], ["Ga", 0.6588, 0.8292, 0.6117], ["Ga", 0.5025, 0.0035, 0.6097], ["Ga", 0.6672, 0.3384, 0.6094], ["Ga", 0.8355, 0.6691, 0.6113], ["Ga", 0.8308, 0.1633, 0.6103], ["N", 0.1626, 0.6652, 0.5969], ["N", 0.3373, 0.0032, 0.5956], ["N", 0.1673, 0.1678, 0.5973], ["N", 0.3298, 0.4976, 0.596], ["N", 0.4936, 0.8304, 0.5968], ["N", 0.4996, 0.3364, 0.5959], ["N", 0.6684, 0.6691, 0.5973], ["N", 0.8289, 0.9947, 0.5966], ["N", 0.6694, 0.1712, 0.5964], ["N", 0.8331, 0.5044, 0.5954], ["N", 0.0018, 0.8342, 0.5966], ["N", 0.9954, 0.3321, 0.5962], ["Ga", 0.1663, 0.6668, 0.5542], ["Ga", 0.3339, 0.0004, 0.5537], ["Ga", 0.1673, 0.1671, 0.5542], ["Ga", 0.3328, 0.4996, 0.5537], ["Ga", 0.4989, 0.8327, 0.5541], ["Ga", 0.4998, 0.3337, 0.5538], ["Ga", 0.6676, 0.6675, 0.5543], ["Ga", 0.8324, 0.9988, 0.5541], ["Ga", 0.6673, 0.1675, 0.5538], ["Ga", 0.8336, 0.501, 0.5535], ["Ga", 0.0003, 0.8331, 0.5541], ["Ga", 0.9992, 0.3332, 0.5538], ["N", 0.0, 0.5, 0.5399], ["N", 0.1667, 0.8333, 0.5399], ["N", 0.0, 0.0, 0.5399], ["N", 0.1667, 0.3333, 0.5399], ["N", 0.3333, 0.6667, 0.5399], ["N", 0.3333, 0.1667, 0.5399], ["N", 0.5, 0.5, 0.5399], ["N", 0.6667, 0.8333, 0.5399], ["N", 0.5, 0.0, 0.5399], ["N", 0.6667, 0.3333, 0.5399], ["N", 0.8333, 0.6667, 0.5399], ["N", 0.8333, 0.1667, 0.5399], ["Ga", 0.0, 0.5, 0.4973], ["Ga", 0.1667, 0.8333, 0.4973], ["Ga", 0.0, 0.0, 0.4973], ["Ga", 0.1667, 0.3333, 0.4973], ["Ga", 0.3333, 0.6667, 0.4973], ["Ga", 0.3333, 0.1667, 0.4973], ["Ga", 0.5, 0.5, 0.4973], ["Ga", 0.6667, 0.8333, 0.4973], ["Ga", 0.5, 0.0, 0.4973], ["Ga", 0.6667, 0.3333, 0.4973], ["Ga", 0.8333, 0.6667, 0.4973], ["Ga", 0.8333, 0.1667, 0.4973], ["N", 0.1667, 0.6667, 0.4834], ["N", 0.3333, 1.0, 0.4834], ["N", 0.1667, 0.1667, 0.4834], ["N", 0.3333, 0.5, 0.4834], ["N", 0.5, 0.8333, 0.4834], ["N", 0.5, 0.3333, 0.4834], ["N", 0.6667, 0.6667, 0.4834], ["N", 0.8333, 1.0, 0.4834], ["N", 0.6667, 0.1667, 0.4834], ["N", 0.8333, 0.5, 0.4834], ["N", 0.0, 0.8333, 0.4834], ["N", 1.0, 0.3333, 0.4834], ["Ga", 0.1667, 0.6667, 0.4408], ["Ga", 0.3333, 1.0, 0.4408], ["Ga", 0.1667, 0.1667, 0.4408], ["Ga", 0.3333, 0.5, 0.4408], ["Ga", 0.5, 0.8333, 0.4408], ["Ga", 0.5, 0.3333, 0.4408], ["Ga", 0.6667, 0.6667, 0.4408], ["Ga", 0.8333, 1.0, 0.4408], ["Ga", 0.6667, 0.1667, 0.4408], ["Ga", 0.8333, 0.5, 0.4408], ["Ga", 0.0, 0.8333, 0.4408], ["Ga", 1.0, 0.3333, 0.4408], ["N", 0.0, 0.5, 0.4269], ["N", 0.1667, 0.8333, 0.4269], ["N", 0.0, 0.0, 0.4269], ["N", 0.1667, 0.3333, 0.4269], ["N", 0.3333, 0.6667, 0.4269], ["N", 0.3333, 0.1667, 0.4269], ["N", 0.5, 0.5, 0.4269], ["N", 0.6667, 0.8333, 0.4269], ["N", 0.5, 0.0, 0.4269], ["N", 0.6667, 0.3333, 0.4269], ["N", 0.8333, 0.6667, 0.4269], ["N", 0.8333, 0.1667, 0.4269], ["Ga", 0.0, 0.5, 0.3843], ["Ga", 0.1667, 0.8333, 0.3843], ["Ga", 0.0, 0.0, 0.3843], ["Ga", 0.1667, 0.3333, 0.3843], ["Ga", 0.3333, 0.6667, 0.3843], ["Ga", 0.3333, 0.1667, 0.3843], ["Ga", 0.5, 0.5, 0.3843], ["Ga", 0.6667, 0.8333, 0.3843], ["Ga", 0.5, 0.0, 0.3843], ["Ga", 0.6667, 0.3333, 0.3843], ["Ga", 0.8333, 0.6667, 0.3843], ["Ga", 0.8333, 0.1667, 0.3843], ["N", 0.1667, 0.6667, 0.3704], ["N", 0.3333, 1.0, 0.3704], ["N", 0.1667, 0.1667, 0.3704], ["N", 0.3333, 0.5, 0.3704], ["N", 0.5, 0.8333, 0.3704], ["N", 0.5, 0.3333, 0.3704], ["N", 0.6667, 0.6667, 0.3704], ["N", 0.8333, 1.0, 0.3704], ["N", 0.6667, 0.1667, 0.3704], ["N", 0.8333, 0.5, 0.3704], ["N", 0.0, 0.8333, 0.3704], ["N", 1.0, 0.3333, 0.3704], ["H", 0.3333, 1.0, 0.3482], ["H", 0.1667, 0.1667, 0.3482], ["H", 0.3333, 0.5, 0.3482], ["H", 0.5, 0.8333, 0.3482], ["H", 0.6667, 0.6667, 0.3482], ["H", 0.6667, 0.1667, 0.3482], ["H", 0.8333, 0.5, 0.3482], ["H", 0.0, 0.8333, 0.3482], ["H", 1.0, 0.3333, 0.3482], ["Ga", 0.0021, 0.5014, 0.0013], ["Ga", 0.1686, 0.8347, 0.0004], ["Ga", 0.9973, 0.9995, 0.9972], ["Ga", 0.1662, 0.3305, 0.9989], ["Ga", 0.3395, 0.6695, 0.9997], ["Ga", 0.33, 0.1675, 0.9994], ["Ga", 0.5004, 0.4983, 0.0007], ["Ga", 0.6707, 0.8336, 0.9999], ["Ga", 0.5049, 0.9991, 0.0006], ["Ga", 0.6663, 0.3295, 0.9998], ["Ga", 0.833, 0.6626, 0.0012], ["Ga", 0.8363, 0.1704, 0.0005], ["N", 0.172, 0.6694, 0.0137], ["N", 0.3362, 0.0015, 0.013], ["N", 0.1624, 0.1618, 0.0136], ["N", 0.3345, 0.5, 0.0137], ["N", 0.5049, 0.8338, 0.0143], ["N", 0.4975, 0.3302, 0.014], ["N", 0.6684, 0.6661, 0.0139], ["N", 0.8356, 0.0018, 0.0134], ["N", 0.6671, 0.1655, 0.0143], ["N", 0.8337, 0.4975, 0.0149], ["N", 0.9994, 0.8339, 0.0128], ["N", 0.0044, 0.3368, 0.0145], ["Ga", 0.1678, 0.667, 0.0563], ["Ga", 0.334, 0.0007, 0.056], ["Ga", 0.1657, 0.1658, 0.0559], ["Ga", 0.3331, 0.4997, 0.0561], ["Ga", 0.5008, 0.8333, 0.0565], ["Ga", 0.4994, 0.3326, 0.0563], ["Ga", 0.6667, 0.6667, 0.0565], ["Ga", 0.8342, 0.0005, 0.056], ["Ga", 0.6668, 0.1668, 0.0565], ["Ga", 0.8331, 0.4993, 0.0568], ["Ga", 0.9998, 0.8342, 0.0559], ["Ga", 0.0011, 0.3339, 0.0565], ["N", 0.0, 0.5, 0.0704], ["N", 0.1667, 0.8333, 0.0704], ["N", 0.0, 0.0, 0.0704], ["N", 0.1667, 0.3333, 0.0704], ["N", 0.3333, 0.6667, 0.0704], ["N", 0.3333, 0.1667, 0.0704], ["N", 0.5, 0.5, 0.0704], ["N", 0.6667, 0.8333, 0.0704], ["N", 0.5, 0.0, 0.0704], ["N", 0.6667, 0.3333, 0.0704], ["N", 0.8333, 0.6667, 0.0704], ["N", 0.8333, 0.1667, 0.0704], ["Ga", 0.0, 0.5, 0.113], ["Ga", 0.1667, 0.8333, 0.113], ["Ga", 0.0, 0.0, 0.113], ["Ga", 0.1667, 0.3333, 0.113], ["Ga", 0.3333, 0.6667, 0.113], ["Ga", 0.3333, 0.1667, 0.113], ["Ga", 0.5, 0.5, 0.113], ["Ga", 0.6667, 0.8333, 0.113], ["Ga", 0.5, 0.0, 0.113], ["Ga", 0.6667, 0.3333, 0.113], ["Ga", 0.8333, 0.6667, 0.113], ["Ga", 0.8333, 0.1667, 0.113], ["N", 0.1667, 0.6667, 0.1269], ["N", 0.3333, 1.0, 0.1269], ["N", 0.1667, 0.1667, 0.1269], ["N", 0.3333, 0.5, 0.1269], ["N", 0.5, 0.8333, 0.1269], ["N", 0.5, 0.3333, 0.1269], ["N", 0.6667, 0.6667, 0.1269], ["N", 0.8333, 1.0, 0.1269], ["N", 0.6667, 0.1667, 0.1269], ["N", 0.8333, 0.5, 0.1269], ["N", 0.0, 0.8333, 0.1269], ["N", 1.0, 0.3333, 0.1269], ["Ga", 0.1667, 0.6667, 0.1695], ["Ga", 0.3333, 1.0, 0.1695], ["Ga", 0.1667, 0.1667, 0.1695], ["Ga", 0.3333, 0.5, 0.1695], ["Ga", 0.5, 0.8333, 0.1695], ["Ga", 0.5, 0.3333, 0.1695], ["Ga", 0.6667, 0.6667, 0.1695], ["Ga", 0.8333, 1.0, 0.1695], ["Ga", 0.6667, 0.1667, 0.1695], ["Ga", 0.8333, 0.5, 0.1695], ["Ga", 0.0, 0.8333, 0.1695], ["Ga", 1.0, 0.3333, 0.1695], ["N", 0.0, 0.5, 0.1834], ["N", 0.1667, 0.8333, 0.1834], ["N", 0.0, 0.0, 0.1834], ["N", 0.1667, 0.3333, 0.1834], ["N", 0.3333, 0.6667, 0.1834], ["N", 0.3333, 0.1667, 0.1834], ["N", 0.5, 0.5, 0.1834], ["N", 0.6667, 0.8333, 0.1834], ["N", 0.5, 0.0, 0.1834], ["N", 0.6667, 0.3333, 0.1834], ["N", 0.8333, 0.6667, 0.1834], ["N", 0.8333, 0.1667, 0.1834], ["Ga", 0.0, 0.5, 0.226], ["Ga", 0.1667, 0.8333, 0.226], ["Ga", 0.0, 0.0, 0.226], ["Ga", 0.1667, 0.3333, 0.226], ["Ga", 0.3333, 0.6667, 0.226], ["Ga", 0.3333, 0.1667, 0.226], ["Ga", 0.5, 0.5, 0.226], ["Ga", 0.6667, 0.8333, 0.226], ["Ga", 0.5, 0.0, 0.226], ["Ga", 0.6667, 0.3333, 0.226], ["Ga", 0.8333, 0.6667, 0.226], ["Ga", 0.8333, 0.1667, 0.226], ["N", 0.1667, 0.6667, 0.2399], ["N", 0.3333, 1.0, 0.2399], ["N", 0.1667, 0.1667, 0.2399], ["N", 0.3333, 0.5, 0.2399], ["N", 0.5, 0.8333, 0.2399], ["N", 0.5, 0.3333, 0.2399], ["N", 0.6667, 0.6667, 0.2399], ["N", 0.8333, 1.0, 0.2399], ["N", 0.6667, 0.1667, 0.2399], ["N", 0.8333, 0.5, 0.2399], ["N", 0.0, 0.8333, 0.2399], ["N", 1.0, 0.3333, 0.2399], ["H", 0.3333, 1.0, 0.2621], ["H", 0.1667, 0.1667, 0.2621], ["H", 0.3333, 0.5, 0.2621], ["H", 0.5, 0.8333, 0.2621], ["H", 0.6667, 0.6667, 0.2621], ["H", 0.6667, 0.1667, 0.2621], ["H", 0.8333, 0.5, 0.2621], ["H", 0.0, 0.8333, 0.2621], ["H", 1.0, 0.3333, 0.2621], ["O", 0.1124, 0.321, 0.6501], ["O", 0.767, 0.6391, 0.7588], ["O", 0.7161, 0.3889, 0.7739], ["O", 0.7782, 0.5446, 0.8152], ["O", 0.6406, 0.4674, 0.909], ["Al", 0.1258, 0.4805, 0.6651], ["O", 0.5266, 0.9246, 0.7544], ["O", 0.4967, 0.5145, 0.6497], ["O", 0.1571, 0.8289, 0.9597], ["O", 0.8077, 0.7589, 0.9104], ["O", 0.2291, 0.7733, 0.7379], ["Al", 0.991, 0.1512, 0.6652], ["N", 0.1995, 0.8698, 0.651], ["O", 0.4802, 0.1467, 0.906], ["Al", 0.475, 0.0184, 0.78], ["O", 0.0365, 0.8175, 0.7764], ["Zr", 0.3691, 0.9941, 0.6766], ["Al", 0.3165, 0.2542, 0.8271], ["Zr", 0.3487, 0.009, 0.938], ["O", 0.3555, 0.1631, 0.8529], ["Al", 0.089, 0.6189, 0.7208], ["O", 0.2084, 0.0073, 0.9062], ["O", 0.3626, 0.8484, 0.9109], ["O", 0.3797, 0.6783, 0.96], ["O", 0.0091, 0.5316, 0.7541], ["O", 0.6732, 0.308, 0.858], ["O", 0.9693, 0.6518, 0.6998], ["O", 0.714, 0.1966, 0.747], ["Al", 0.8792, 0.0924, 0.8856], ["Zr", 0.9047, 0.6035, 0.7803], ["O", 0.5148, 0.661, 0.9133], ["O", 0.8257, 0.119, 0.6502], ["Zr", 0.0432, 0.171, 0.7824], ["Al", 0.6038, 0.0036, 0.8383], ["O", 0.2838, 0.3402, 0.9049], ["O", 0.3042, 0.3976, 0.8386], ["Zr", 0.2038, 0.6849, 0.8851], ["O", 0.5665, 0.8407, 0.8277], ["O", 0.5383, 0.0271, 0.6497], ["Al", 0.6422, 0.6276, 0.8972], ["O", 0.0078, 0.007, 0.6506], ["O", 0.8684, 0.6764, 0.6519], ["O", 0.018, 0.1608, 0.7011], ["Zr", 0.1436, 0.1627, 0.9287], ["Zr", 0.9528, 0.3502, 0.9342], ["O", 0.0356, 0.4796, 0.8647], ["O", 0.4219, 0.8456, 0.693], ["O", 0.923, 0.7943, 0.8426], ["O", 0.4802, 0.1872, 0.6995], ["Zr", 0.8744, 0.312, 0.8485], ["Zr", 0.0088, 0.8434, 0.8855], ["Al", 0.9624, 0.0308, 0.7259], ["Al", 0.6629, 0.4874, 0.9477], ["Al", 0.7418, 0.6652, 0.8322], ["O", 0.1765, 0.5145, 0.9142], ["Zr", 0.1214, 0.4957, 0.7867], ["O", 0.2965, 0.138, 0.959], ["O", 0.9809, 0.0087, 0.8959], ["O", 0.8566, 0.045, 0.7545], ["Al", 0.5264, 0.1976, 0.8351], ["O", 0.6851, 0.8418, 0.9597], ["N", 0.9316, 0.3135, 0.8023], ["Al", 0.6055, 0.4597, 0.7909], ["O", 0.6576, 0.3399, 0.9608], ["O", 0.8068, 0.3255, 0.9062], ["O", 0.8493, 0.2074, 0.9622], ["Al", 0.8382, 0.5124, 0.6696], ["N", 0.1765, 0.3255, 0.9584], ["O", 0.2016, 0.9562, 0.7052], ["O", 0.1399, 0.5202, 0.7011], ["Al", 0.6429, 0.3058, 0.8967], ["Al", 0.7026, 0.0347, 0.7389], ["Al", 0.8257, 0.9019, 0.9328], ["O", 0.4856, 0.3079, 0.8111], ["O", 0.0075, 0.5275, 0.9608], ["Zr", 0.4474, 0.6376, 0.8296], ["O", 0.5966, 0.606, 0.8056], ["Zr", 0.2059, 0.9575, 0.751], ["N", 0.1851, 0.8505, 0.8623], ["O", 0.3217, 0.6075, 0.7945], ["O", 0.5154, 0.4992, 0.9601], ["Zr", 0.3336, 0.4954, 0.9375], ["O", 0.3003, 0.9303, 0.7933], ["N", 0.1684, 0.3553, 0.7644], ["O", 0.8326, 0.6376, 0.9601], ["O", 0.6838, 0.3873, 0.6481], ["O", 0.3772, 0.179, 0.6498], ["N", 0.6986, 0.451, 0.7021], ["Zr", 0.7751, 0.66, 0.7173], ["O", 0.474, 0.0266, 0.8542], ["Zr", 0.5082, 0.3565, 0.6735], ["O", 0.384, 0.42, 0.6993], ["Zr", 0.463, 0.6486, 0.6799], ["O", 0.1609, 0.1328, 0.8089], ["Al", 0.3428, 0.03, 0.8762], ["O", 0.9212, 0.8687, 0.7105], ["O", 0.7046, 0.0016, 0.703], ["Zr", 0.5329, 0.8421, 0.9312], ["Zr", 0.5931, 0.2927, 0.7352], ["O", 0.105, 0.0711, 0.7504], ["O", 0.5019, 0.4081, 0.7555], ["O", 0.6272, 0.6364, 0.8603], ["O", 0.612, 0.8197, 0.6515], ["Al", 0.6612, 0.9879, 0.6672], ["Al", 0.76, 0.2567, 0.7841], ["O", 0.9752, 0.4858, 0.6512], ["Zr", 0.3533, 0.4516, 0.7405], ["O", 0.4031, 0.6436, 0.7277], ["Al", 0.0042, 0.6757, 0.9466], ["O", 0.494, 0.9779, 0.9599], ["O", 0.0026, 0.2258, 0.911], ["O", 0.0691, 0.6401, 0.8095], ["O", 0.7562, 0.095, 0.8598], ["O", 0.4201, 0.1047, 0.7539], ["O", 0.98, 0.9961, 0.9555], ["O", 0.0057, 0.2317, 0.8574], ["N", 0.6127, 0.126, 0.8068], ["O", 0.2913, 0.6075, 0.6499], ["Al", 0.398, 0.7994, 0.7303], ["O", 0.7338, 0.969, 0.9115], ["Zr", 0.1314, 0.8375, 0.8198], ["Zr", 0.0379, 0.8551, 0.6743], ["Zr", 0.1853, 0.4036, 0.8732], ["O", 0.6295, 0.6851, 0.7009], ["O", 0.022, 0.6912, 0.9088], ["N", 0.313, 0.6204, 0.8627]]}, "definitions": "The barrier for holes is the channel's valence edge less the insulator's, and that for electrons is the insulator's conduction edge less the channel's. By our own rule, the glass's valence edge passes over one filled level for every 20 anions, which in oxides usually puts it 0.2 to 0.7 eV under the highest, and with nitrogen can put it further. Its conduction edge passes over up to as many empty levels that are spread over fewer than ten atoms.", "run_times": ["r²SCAN and HSE06 on the channel's crystal (4 atoms): 11 s on 16 vCPUs (Intel Xeon).", "melt, quench and vibrations of the glass with PET-MAD, 6 runs (112 atoms): 887 to 1,583 s each on 4 vCPUs (AMD EPYC, Intel Xeon).", "r²SCAN relaxation of the glass in the DFT code, 6 runs (112 atoms): 114 to 957 s each on 16 vCPUs (AMD EPYC).", "levels of the glass in the DFT code, once with HSE06 and twice with dielectric-dependent PBE0, 6 runs (112 atoms): 192 to 459 s each on 16 vCPUs (AMD EPYC, Intel Xeon).", "melt and quench of the insulator on the channel with PET-MAD, 10 runs (294 atoms): 659 to 1,315 s each on 16 vCPUs (AMD EPYC, Intel Xeon).", "r²SCAN relaxation of the stack in the DFT code, 10 runs (384 atoms): 292 to 704 s each on 16 vCPUs (AMD EPYC)."]}